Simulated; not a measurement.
{"formula": "NdMnGeH", "space_group": "P4/nmm", "property": "magnetic moments under pressure", "method": {"name": "r²SCAN, from cells of slightly less and more volume with the shape and atoms relaxed, at 0 K", "program": "our DFT code", "known_error": "In our tests of r²SCAN on three strongly magnetic metals, the net moment's fall with pressure was within 12% of the measured one in two of them, but three times too small in YFe₂, and in 29 crystals whose d ln m/d ln V was 1 or more, another meta-GGA found no magnetic order in half, and typically differed by a factor of two in the rest; none of those tests used our PAW files with 4f in the core."}, "notes": ["The remaining notes are on the crystal's structure and ground state.", "Nd is calculated as trivalent, with its 4f electrons held in the core, so their moment and levels are left out. Its PAW file is pslibrary's, regenerated with an added f projector that was set by agreement with VASP.", "r²SCAN can give a metal moments that are too large, or that the real one lacks, and can choose the wrong order."], "caution": "The crystal's structure or ground state is in some doubt; see the notes after the results.", "values": {"log_moment_slope_with_log_volume": 0.42, "hydrostatic_bulk_modulus_GPa": 77.0}, "structure": {"origin_choice": 2, "cell": {"a": 4.101, "c": 7.944}, "sites": [["Nd", "2c", 0.25, 0.25, 0.3443], ["Mn", "2a", 0.75, 0.25, 0], ["Ge", "2c", 0.25, 0.25, 0.8065], ["H", "2b", 0.75, 0.25, 0.5]], "relaxed_in": "r²SCAN", "starting_structure": "a calculated one from the Open Quantum Materials Database"}, "ground_state": {"method": "r²SCAN", "program": "our DFT code", "energy_above_hull_meV_per_atom": 0, "magnetic_order_without_4f_moments": "antiferromagnetic"}, "notes_on_the_results": {"notes": ["With 2% less and more volume (steps of 0.02 in ln V), and the shape and atoms relaxed, in the same magnetic order, the pressure changes by +1.61 and −1.47 GPa, which is a bulk modulus of 77.0 GPa. Each 1% of volume changes a by 0.23% and c by 0.53%.", "The integral of the spin density's size, which is 1.07 μB per atom, changes by −0.85% when squeezed and by +0.82% when stretched, so d ln m/d ln V is 0.42.", "The remaining notes are on the crystal's structure and ground state.", "The ground state's bands, in r²SCAN, touch or overlap only slightly, and that functional can close a real gap."]}, "run_times": {"this_property": ["Our DFT code, r²SCAN relaxation in a fixed cell, 5 runs (8 atoms, 294 k-points, spin-polarised): from 13 s (1 step) to 22 s (4 steps) on 16 vCPUs (AMD EPYC), summing to 78 s."]}}